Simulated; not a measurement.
{"formula": "C7H12N2O3", "space_group": "P-1", "property": "relaxed structure and formation energy", "method": {"name": "r²SCAN+rVV10", "program": "dft", "known_error": "On molecular and organic crystals with hydrogen in our tests, none with a Hubbard U, it put 14 formation energies 0.1 eV per atom below their measured enthalpies, and made volumes 5% too small, on average. Its competing phases and elements may have used any of our builds. Put on one zero, their energies agreed within 0.13 meV per atom in nine of ten, but about one magnetic run in fifty ended in another state."}, "notes": ["The hull is built from a list of measured and predicted phases of these elements, in the same method. Most of those were relaxed by a learned potential and then loosely by DFT, which in a few left the potential's cell as it was.", "The formation energy leaves out zero-point energy, which matters with so much hydrogen.", "The cohesive energy is relative to free atoms, and not to free molecules.", "An organic compound can lie far above the hull and still keep, since its bonds change only over high barriers.", "The groups are judged by their atoms' distances, and leave out bonds to metals.", "A label such as C1 counts that element's sites, in the structure's order.", "The formation energy is relative to graphite, H₂ molecules, O₂ molecules and N₂ molecules.", "Our list of phases has no other structure of this formula, so none was compared.", "In a crystal of molecules, the gap in r²SCAN+rVV10 was typically 35 to 45% narrower than by G₀W₀ in our tests."], "structure": {"cell": {"a": 7.291, "b": 7.511, "c": 7.874, "alpha": 89.56, "beta": 100.15, "gamma": 110.52}, "sites": [["C", "2i", 0.0779, 0.2235, 0.3628], ["C", "2i", 0.0831, 0.8016, 0.177], ["C", "2i", 0.2771, 0.696, 0.932], ["C", "2i", 0.2972, 0.8159, 0.2323], ["C", "2i", 0.3467, 0.5826, 0.6647], ["C", "2i", 0.4079, 0.2692, 0.0617], ["C", "2i", 0.4218, 0.2006, 0.9066], ["H", "2i", -0.0107, 0.6596, 0.1213], ["H", "2i", 0.0287, 0.8287, 0.2908], ["H", "2i", 0.0694, 0.9057, 0.0826], ["H", "2i", 0.1643, 0.0501, 0.5129], ["H", "2i", 0.1198, 0.6658, 0.881], ["H", "2i", 0.208, 0.5998, 0.6052], ["H", "2i", 0.2852, 0.2829, 0.1136], ["H", "2i", 0.3095, 0.1306, 0.7956], ["H", "2i", 0.3071, 0.7117, 0.3273], ["H", "2i", 0.3283, 0.4325, 0.6674], ["H", "2i", 0.3917, 0.9581, 0.2878], ["H", "2i", 0.4655, 0.655, 0.5947], ["O", "2i", 0.1003, 0.873, 0.6235], ["O", "2i", 0.1307, 0.3657, 0.2748], ["O", "2i", 0.225, 0.1685, 0.45], ["N", "2i", 0.3807, 0.775, 0.0869], ["N", "2i", 0.4031, 0.6685, 0.8403]], "relaxed_in": "r²SCAN+rVV10", "before_relaxation": {"source": "a measured one from the Crystallography Open Database", "space_group": "P-1", "cell": {"a": 7.449, "b": 7.602, "c": 8.163, "alpha": 90.63, "beta": 101.34, "gamma": 109.74}, "sites": [["C", "2i", 0.0703, 0.2128, 0.362], ["C", "2i", 0.1054, 0.7911, 0.1729], ["C", "2i", 0.2922, 0.7016, 0.9236], ["C", "2i", 0.3139, 0.8038, 0.2226], ["C", "2i", 0.3572, 0.604, 0.6562], ["C", "2i", 0.4026, 0.2745, 0.0669], ["C", "2i", 0.4152, 0.217, 0.9142], ["H", "2i", 0.017, 0.663, 0.117], ["H", "2i", 0.061, 0.816, 0.271], ["H", "2i", 0.089, 0.883, 0.092], ["H", "2i", 0.159, 0.06, 0.514], ["H", "2i", 0.16, 0.681, 0.881], ["H", "2i", 0.251, 0.631, 0.606], ["H", "2i", 0.297, 0.284, 0.113], ["H", "2i", 0.32, 0.171, 0.813], ["H", "2i", 0.326, 0.712, 0.298], ["H", "2i", 0.333, 0.47, 0.646], ["H", "2i", 0.402, 0.928, 0.275], ["H", "2i", 0.465, 0.665, 0.605], ["O", "2i", 0.1037, 0.885, 0.6309], ["O", "2i", 0.1165, 0.3464, 0.2735], ["O", "2i", 0.2154, 0.1676, 0.4563], ["N", "2i", 0.3934, 0.7662, 0.0787], ["N", "2i", 0.4128, 0.6756, 0.8335]]}}, "values": {"formation_energy_eV_per_atom": -0.378, "energy_above_hull_meV_per_atom": 149, "cohesive_energy_eV_per_atom": 4.55, "band_gap_eV": 4.31, "gap_is_direct": true, "least_direct_gap_eV": 4.31, "density_g_per_cm3": 1.44, "volume_Å3_per_atom": 8.27, "magnetic_order": "none", "covalent_groups_of_non_metals_per_formula_unit": {"CHO3": 1, "C6H11N2": 1}, "dimensions_of_bonding": 0, "is_polar": false, "nearest_neighbours_Å": {"H–O": 1.01, "C–H": 1.08, "C–O": 1.25, "C–N": 1.33}, "neighbours": {"C1": "3 O (1 at 1.25, 1 at 1.27 and 1 at 1.36 Å)", "C2": "3 H at 1.09 Å and 1 C at 1.51 Å", "C3": "1 H at 1.09 Å and 2 N at 1.33 Å (N–C–N 108°)", "C4": "2 H at 1.09 Å (109° apart), 1 N at 1.47 Å and 1 C at 1.51 Å (N–C–C 112°)", "C5": "3 H at 1.09 Å and 1 N at 1.46 Å", "C6 and C7": "1 H at 1.08 Å, 1 C at 1.36 Å and 1 N at 1.38 Å (C–C–N 107°)", "H1, H2, H3, H5, H6, H7, H8, H9, H10, H11 and H12": "1 C at 1.08 to 1.09 Å", "H4": "1 O at 1.01 Å, facing 1 O at 1.56 Å (O–H···O 172°)", "O1 and O2": "1 C at 1.25 to 1.27 Å", "O3": "1 H at 1.01 Å and 1 C at 1.36 Å", "N1 and N2": "3 C at 1.33 to 1.47 Å"}, "lowest_mixture_of_other_formulas": [{"formula": "NH3·H2O", "space_group": "Pbca", "share_of_atoms": 0.583, "formation_energy_eV_per_atom": -0.675}, {"formula": "C", "share_of_atoms": 0.292}, {"formula": "H2O", "space_group": "R-3", "share_of_atoms": 0.125, "formation_energy_eV_per_atom": -1.067, "structure_is_from": "the Materials Project"}], "energy_above_that_mixture_meV_per_atom": 149}, "measured": ["Measured at 173 K: a = 7.449 Å, b = 7.602 Å, c = 8.163 Å, α = 90.63°, β = 101.34° and γ = 109.74° (Journal of Organic Chemistry, 2008; COD 4023546). The relaxed volume is 6.7% smaller. In the measured cell, the relaxed fractional coordinates put every atom but H within 0.22 Å of its measured place, and every H within 0.36 Å. A measured place of H is often rough, above all where it was found with X-rays, which hardly see H and put it too near the atom that it is bonded to.", "Measured: volume 8.86 Å³/atom (173 K, diffraction)."], "notes_on_the_results": {"notes": ["DFT reaches this structure both by itself and after a learned potential has taken the relaxation's first steps. No distortion of lower symmetry was looked for, except any that an order of spins or orbitals brings, so the crystal may be unstable against one.", "Its volume ends 7% smaller than in the measured structure from which it began. The calculation leaves out thermal and zero-point expansion.", "The strongest bonds, judged by their lengths, form separate C₆H₁₁N₂ and HCO₃ groups, and the shortest contact between those is H–O at 1.56 Å. That joins two of one kind of part, and not parts of different kinds. Between atoms other than H it is O–O at 2.57 Å.", "No moments survive from a start with parallel spins.", "The band gap is direct, at the zone-boundary point k = (0, 0.5, −0.5). Here k is in the reciprocal axes of the conventional cell."]}, "run_times": {"relaxation_and_ground_state": ["The learned potential PET-MAD, first guess at the structure, which DFT may not use (48 atoms): 23 s on 4 vCPUs (Intel Xeon).", "r²SCAN+rVV10 single point, 2 runs (48 atoms, 3×3×3 k-mesh, spin-polarised): 9 to 13 s each on 16 vCPUs (AMD EPYC).", "r²SCAN+rVV10 relaxation, 3 runs (48 atoms): from 18 s (18 k-points, 11 steps) to 33 s (3×3×3 k-mesh, 17 steps) on 16 vCPUs (AMD EPYC), summing to 73 s.", "r²SCAN+rVV10 single point with band energies, 2 runs (48 atoms, 36 k-points): 7 s (bands at 7 k-points) and 18 s (bands at 106 k-points) on 16 vCPUs (AMD EPYC).", "Together these used 34 vCPU-minutes."]}}